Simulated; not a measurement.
{"formula": "Hg2SnSiAs4", "space_group": "I-4", "property": "band gap", "method": {"name": "HSE06, without phonons or spin–orbit coupling, but for the values that name the coupling", "program": "dft", "known_error": "In our tests HSE06 closed several narrow gaps, of up to 0.3 eV, and an optical one of 0.75 eV. A zero can also be false where the real crystal has a lower symmetry."}, "caution": "The crystal's structure or ground state is in some doubt; see the notes after the results.", "structure": {"cell": {"a": 5.995, "c": 11.52}, "sites": [["Hg", "2a", 0, 0, 0], ["Hg", "2c", 0, 0.5, 0.25], ["Sn", "2b", 0, 0, 0.5], ["Si", "2d", 0, 0.5, 0.75], ["As", "8g", 0.2289, 0.2697, 0.6332]], "relaxed_in": "r²SCAN+rVV10", "starting_structure": "a calculated one from the Open Quantum Materials Database"}, "values": {"band_gap_eV": 0.0, "band_gap_with_spin_orbit_eV": 0.0}, "ground_state": {"method": "r²SCAN+rVV10", "program": "dft", "energy_above_hull_meV_per_atom": 31, "band_gap_eV": 0.0, "band_gap_with_spin_orbit_eV": 0.0, "magnetic_order": "none"}, "notes_on_the_results": {"notes": ["The bands touch, cross or nearly do, so any gap is under 0.05 eV.", "The band edges aren't followed once the gap has closed, so how far the bands overlap or have crossed is unknown.", "When HSE06 is made self-consistent with spin–orbit coupling, any gap is still under 0.05 eV.", "The remaining notes are on the crystal's structure and ground state.", "The ground state's bands, in r²SCAN+rVV10, touch or overlap only slightly, and that functional can close a real gap."]}, "run_times": {"this_property": ["HSE06 single point with band energies (8 atoms, 75 k-points, bands at 4 k-points): 74 s on 16 vCPUs (AMD EPYC).", "HSE06+SOC single point with band energies (8 atoms, 75 k-points, bands at 1 k-point): 2.3 min on 32 vCPUs (AMD EPYC).", "Together these used 94 vCPU-minutes."]}}